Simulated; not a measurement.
{"formula": "Mg2ZrPd2", "space_group": "Cmmm", "property": "orbital make-up of the electronic states", "method": {"name": "r²SCAN, with Löwdin's projections of the states", "program": "our DFT code", "known_error": "In our tests on 61 crystals, our DFT code and VASP agreed within 0.05 eV on a centre and 1 point on a share nine times in ten, but another choice of orbitals often changes a share by 10 to 60% of itself, and typically moves a centre by 0.1 eV, or by 0.3 for an early metal's d and 0.7 for a metal's p."}, "notes": ["Our DFT code projects the states on free atoms' orbitals, made orthogonal by Löwdin's method, and our own script averages over energy, so counts and shares are approximate.", "A shell's centre is the mean energy of the middle 80% of its filled states, over all its element's atoms, and its marks are the means around their 10% and 90% points. Its count includes its share of the bonds, so a formally empty shell has one too.", "Energies are from the Fermi level, and states are counted down to −12 eV, or −17 for Zr 4d. A shell may have gaps between its marks, so its centre is a mean and needn't be a level. Weight in a distant band can pull a mark far out, and the centre too.", "Densities of states are of both spins, and are converged to about 5%, except beside narrow peaks and in dips. Those at the Fermi level are averaged over about 0.1 eV, so beside a steep edge they take in its tail.", "The rest of the states lies in shells that aren't named, such as most elements' outer s, or in no orbital, as between the atoms. Most metals' empty p shells aren't projected on, so their neighbours' counts and shares take in part of that weight."], "structure": {"cell": {"a": 3.255, "b": 19.214, "c": 3.041}, "sites": [["Mg", "4i", 0, 0.178, 0], ["Zr", "2a", 0, 0, 0], ["Pd", "4j", 0, 0.4053, 0.5]], "relaxed_in": "r²SCAN", "starting_structure": "a calculated one from the Alexandria database"}, "values": {"filled_shells": {"Zr 4d": {"electrons_per_atom": 3.0, "centre_eV": -2.32, "lower_mark_eV": -4.7, "upper_mark_eV": -0.2}, "Pd 4d": {"electrons_per_atom": 9.4, "centre_eV": -3.6, "lower_mark_eV": -4.6, "upper_mark_eV": -2.4}}, "states_at_the_fermi_level_per_eV_per_atom": 0.68, "mean_states_per_eV_per_atom_in_ranges_from_the_fermi_level": {"−1.5 to 0 eV": 0.49, "−0.3 to 0 eV": 0.63, "0 to 0.3 eV": 0.61, "0 to 1.5 eV": 0.58}, "shares_at_the_fermi_level_percent": {"Zr 4d": 49, "Pd 4d": 16, "the rest": 35}, "states_at_the_fermi_level_per_eV_per_atom_of_its_element": {"Zr 4d": 1.66, "Pd 4d": 0.27}}, "ground_state": {"method": "r²SCAN", "program": "our DFT code", "energy_above_hull_meV_per_atom": 101, "magnetic_order": "none"}, "notes_on_the_results": {"notes": ["Within 1.5 eV of the Fermi level the density of states, per eV and atom and averaged over about 0.1 eV, is highest (0.68) at the Fermi level. Within 1.5 eV of the Fermi level it is lowest (0.34) at the lower end of that range."]}, "run_times": {"this_property": ["Our DFT code, r²SCAN single point with density of states (5 atoms, 1,452 k-points, 8,800-point k-mesh for the density of states): 25 s on 16 vCPUs (AMD EPYC)."]}}